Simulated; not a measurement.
{"formula": "Ga8BiAs7", "space_group": "F-43m", "property": "barrier to an ion's migration", "of": {"ion": "Ga", "charge": 3, "mechanism": "interstitial", "path": "the easiest"}, "method": {"name": "r²SCAN in a supercell, on paths from nudged elastic bands in the learned potential PET-MAD", "program": "The DFT code, with UPET 0.3.1 and ASE 3.30 for the paths", "known_error": "For insulators' own interstitials we have compared only four barriers with measurements, and plain r²SCAN was 0.2 to 0.4 eV too low for F in three fluorites, and 0.06 for Ag in AgBr."}, "notes": ["The barrier is the least energy, above the lowest form of one isolated interstitial, at which the hops that were found join into an endless path. The energy to make the interstitial, its binding to other defects, and zero-point motion are left out.", "The potential's own values and the hops' lengths come from structures that the learned potential PET-MAD relaxed and DFT didn't. The potential was trained on r²SCAN, and has no notion of charge.", "The limiting hop is that of DFT's path, and needn't be the one that sets the potential's own barrier.", "The search follows a limited number of forms and hops, and can miss a lower path.", "Fixed settings of the search for hops, unless a run says otherwise: BFGS relaxes the defect's forms to 0.015 eV/Å or for 150 steps, whichever comes first. A band starts with 5 to 9 images between its ends, and has springs of 1 eV/Å² and the improved tangent. FIRE moves it to 0.3 eV/Å or for 25 steps, and then, with its top image climbing and looser limits for the others, to 0.04 eV/Å or for 80 steps. A band that passes a resting place is split there. A top image that hasn't settled is then moved on its own, by BFGS. A hop is given up if its ends relax to other places, if over 0.12 eV/Å is left on its top image, or if an atom jumps over 2.2 Å between images. In a larger cell BFGS relaxes each form and saddle to 0.01 eV/Å or for 110 steps, with a saddle kept from moving along its band. Any band still running 120 minutes into the search is stopped, and so is any relaxation at 180 minutes.", "Fixed settings of DFT's correction of a hop: it takes up to 10 quasi-Newton steps, which start from the potential's force constants and move no atom over 0.2 Å. They end once the next is predicted to change the energy by under 0.02 eV, or 0.06 after the last that is allowed, and that change is added. A saddle whose first forces reach 0.15 eV/Å (rms) is also tested by a step off it, if any step is left.", "The values leave out spin–orbit coupling.", "The remaining notes are on the crystal's structure and ground state.", "Without spin–orbit coupling, the gap in r²SCAN of a compound of Pb, Bi or Po can be far wider than the real one, as it is in PbTe and Bi₂Te₃.", "With spin–orbit coupling a gap in r²SCAN is usually too narrow, so it needn't be nearer the real one than the gap without."], "caution": "Some of these results are doubtful; see the notes after them.", "structure": {"cell": {"a": 11.507}, "sites": [["Ga", "16e", 0.1312, 0.1312, 0.1312], ["Ga", "16e", 0.6246, 0.6246, 0.6246], ["Bi", "4a", 0, 0, 0], ["As", "4b", 0.5, 0.5, 0.5], ["As", "24g", 0.0001, 0.25, 0.25]], "relaxed_in": "r²SCAN", "starting_structure": "an ordered model of a disordered alloy, made by putting other elements into a structure from the Materials Project or the Crystallography Open Database and relaxing it with the learned potential PET-OMat"}, "values": {"barrier_eV": 0.86, "path_crosses_the_crystal": "in all three directions", "hops_calculated_in_DFT": [{"between": "form C and form A", "length_Å": 2.45, "direction": "along ⟨111⟩", "saddle_above_the_lowest_form_eV": 0.57}, {"between": "form A and form D", "length_Å": 2.52, "direction": "along ⟨111⟩", "saddle_above_the_lowest_form_eV": 0.86}, {"between": "form C and form B", "length_Å": 2.44, "direction": "along ⟨111⟩", "saddle_above_the_lowest_form_eV": 1.05}], "energy_above_the_lowest_form_eV": {"form C": 0.0, "form A": 0.18, "form D": 0.27, "form B": 0.35}, "neighbours_of_the_moving_ion": {"at_the_limiting_saddle": "3 As at 2.46 to 2.50 Å and 3 Ga at 2.63 to 2.67 Å", "nearest_other_atom_there": "Ga at 3.70 Å", "nearest_As_there_had_they_not_moved": "2.36 to 2.42 Å"}, "by_the_learned_potential_alone": {"barrier_without_size_correction_eV": 0.82, "energies_along_the_limiting_hop_without_size_correction_eV": [0.0, 0.14, 0.57, 0.92, 0.78, 0.5, 0.33], "limiting_hop_bows_by_Å": 0.0}}, "ground_state": {"method": "r²SCAN", "program": "dft", "energy_above_hull_meV_per_atom": 37, "magnetic_order": "none"}, "notes_on_the_results": {"notes": ["The supercell has 64 atoms and repeats every 11.5 Å, with the crystal's lattice held. The interstitial is made by adding Ga³⁺, against a uniform background charge, so no polaron goes with it. The crystal's gap is too narrow to tell whether the interstitial keeps that charge, or passes some of it to the bands.", "As the potential relaxes it in this supercell, without DFT, the interstitial can rest in several forms. Form A is at (0.00, 0.00, 0.24), with 4 Ga at 2.63 Å, 1 Bi at 2.91 Å and 5 As at 2.92 to 3.06 Å. Form B, which is 0.14 eV higher, is at (0.25, 0.25, 0.75), with 4 Ga at 2.63 Å and 6 As at 2.95 Å. Form C, which is 0.15 eV higher, is at (0.13, 0.37, 0.63), with 3 As at 2.55 Å and 1 Bi at 2.72 Å. Form D, which is 0.33 eV higher, is at (0.12, 0.12, 0.38), with 4 As at 2.57 Å and 6 Ga at 2.92 to 2.97 Å.", "The barrier isn't corrected for the strain between the defect and its periodic copies, which is often worth 0.1 eV. The potential's correction, from a cell of 256 atoms (19.9 Å), wasn't applied, since the potential is too far from r²SCAN here.", "On the potential's interstitial and saddle, r²SCAN found forces of 0.17 eV/Å (rms). Relaxing them in r²SCAN moved atoms by up to 0.12 Å. That took 1 step for the interstitial and 1 step for the saddle.", "In the supercell the potential has 0.82 eV for the saddle that limits its own easiest path, and on the same structures, with no atom moved, a second potential, PET-OMat, has 1.02 eV."]}, "run_times": {"this_property": ["The learned potential PET-MAD, relaxations and nudged elastic bands for an interstitial's hops (65 atoms, at least 4 paths, minima and saddles relaxed again with 257 atoms): 90 s on 16 vCPUs (AMD EPYC).", "The learned potential PET-MAD, finite-difference Hessian to precondition DFT's steps, 7 runs (65 atoms): 71 to 88 s each on 4 vCPUs (AMD EPYC), summing to 9.4 min.", "r²SCAN single point, 15 runs (65 atoms, 4 k-points, charged cell): 24 to 50 s each on 4 vCPUs (AMD EPYC), summing to 8.8 min.", "r²SCAN single point, 2 runs (65 atoms, 4 k-points, charged cell): 14 to 20 s each on 16 vCPUs (AMD EPYC).", "Together these used 1.8 vCPU-hours."]}}